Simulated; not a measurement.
{"formula": "SbSeI", "space_group": "Pnma", "property": "the gap's shift by zero-point motion and by warming, and its slope", "method": {"name": "the gap with temperature, starting from the crystal as relaxed in r²SCAN+rVV10", "program": "VASP 6.6.1; our DFT code; the learned potential PET-OMAD; the learned potential PET-MAD", "settings": {"functional": "r2SCAN"}, "run_in": "r²SCAN", "in_general": "Second-order perturbation theory (Allen, Heine and Cardona, non-adiabatic) shifts the ground state's band edges by PBEsol's or r²SCAN's harmonic phonons, corrected for long polar waves. Thermal expansion comes from a learned potential, which relaxes the crystal itself, and its effect from the ground state's method. Anharmonicity, spin–orbit coupling and excitons are omitted. PBE's zero-point shifts mostly lie within 25% of measured ones (Miglio and others, 2020), and slopes are usually too gentle. A run that names no functional takes r²SCAN where the tool allows that for the crystal, and otherwise PBEsol. In our tests on 15 crystals, r²SCAN's zero-point shifts were 40% over measured ones at the median. PBEsol's shifts are ABINIT's or Quantum ESPRESSO 7.5's, with our own pseudopotentials. r²SCAN's are VASP's, from displaced supercells. Our scripts join the sums and work out α, the expansion, supercells' force constants and, outside ABINIT, the longest waves."}, "values": {"zero-point_shift_of_the_gap_with_r²SCAN's_phonons_in_meV": null, "shift_of_the_gap_at_300_K_from_the_static_crystal's_with_r²SCAN's_phonons_in_meV": null, "change_of_the_gap_with_temperature_near_300_K_with_r²SCAN's_phonons_in_meV/K": null, "change_of_the_gap_with_temperature_near_300_K_at_a_fixed_lattice_with_r²SCAN's_phonons_in_meV/K": null, "zero-point_shift_of_the_gap_at_a_fixed_lattice_with_r²SCAN's_phonons_in_meV": null, "shift_of_the_gap_at_300_K_at_a_fixed_lattice_with_r²SCAN's_phonons_in_meV": null, "band_gap_at_300_K_with_r²SCAN's_phonons_in_eV": null, "Fröhlich_coupling_α_of_the_more_strongly_coupled_carrier_with_r²SCAN's_phonons": null}, "structure": {"cell": {"a": 8.835, "b": 4.141, "c": 10.497}, "sites": [["Sb", "4c", 0.1154, 0.25, 0.1293], ["Se", "4c", 0.3357, 0.25, 0.4537], ["I", "4c", 0.015, 0.25, 0.6741]], "relaxed_in": "r²SCAN+rVV10", "starting_structure": "a measured one from the Crystallography Open Database"}, "notes_on_the_results": {"notes": ["The gap with temperature, by the non-adiabatic theory of Allen, Heine and Cardona in VASP, with r²SCAN's electrons and harmonic phonons in the ground state's own cell: no result. In r²SCAN a phonon branch is imaginary or nearly so between the wave vectors that were calculated. Either the crystal is close to a distortion or the interpolation fails, and harmonic averages can't be trusted. In a first supercell, of 96 atoms, a phonon branch came out imaginary or nearly so between the calculated wave vectors, so the run was repeated in one of 144 atoms, whose result this is. The first supercell's shifts at a fixed lattice, at 0 and 300 K, were −103 and −252 meV, with a slope of −0.637 meV/K."]}, "run_times": {"this_calculation": ["Our DFT code, r²SCAN single point (12 atoms, 40 k-points): 16 s on 4 vCPUs (Intel Xeon).", "Our DFT code, r²SCAN DFPT permittivity and Born charges with their ground state (12 atoms, 40 k-points, 1,152-point k-mesh for the field's response in a reduced basis): 4.6 min on 16 vCPUs (AMD EPYC).", "The learned potential PET-OMAD, relaxation and elastic constants (12 atoms): 19 s on 4 vCPUs (Intel Xeon).", "The learned potential PET-MAD, relaxation, and quasi-harmonic phonons in supercells (12-atom unit cell): 1.8 min on 4 vCPUs (Intel Xeon)."]}}